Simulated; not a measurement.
{"formula": "PdSi4P4", "space_group": "P1", "property": "electronic permittivity and Born charges", "method": {"name": "HSE06 perturbation theory, with the ions held, on the structure from r²SCAN", "program": "dft", "known_error": "In our tests of HSE06 on 19 crystals without moments, the electronic permittivity was typically 2% from the measured one, and at worst 35% too low."}, "notes": ["HSE06, or a U, can also open a gap in a crystal that is really a metal, and an insulator's response then doesn't apply to it.", "The structure's stability wasn't tested in HSE06."], "caution": "Some of these results are doubtful; see the notes after them.", "structure": {"cell": {"a": 5.108, "b": 5.97, "c": 6.155, "alpha": 88.27, "beta": 71.89, "gamma": 65.99}, "sites": [["Pd", "1a", 0, 0, 0], ["Si", "1a", 0.2781, 0.3645, 0.3948], ["Si", "1a", 0.4258, 0.6277, 0.8343], ["Si", "1a", 0.7023, 0.7688, 0.2094], ["Si", "1a", 0.8935, 0.0024, 0.6531], ["P", "1a", 0.2005, 0.036, 0.3043], ["P", "1a", 0.4102, 0.2887, 0.7112], ["P", "1a", 0.6371, 0.4297, 0.1046], ["P", "1a", 0.8118, 0.6793, 0.5453]], "relaxed_in": "r²SCAN", "starting_structure": "a calculated one from the Alexandria database"}, "values": {"electronic_permittivity": null, "refractive_index": null, "principal_refractive_indices": null, "birefringence": null, "reflectance_below_the_gap": null, "electronic_polarisability_Å3_per_formula_unit": null, "electronic_permittivity_tensor": null, "born_charges_e": null}, "ground_state": {"method": "r²SCAN", "program": "dft", "energy_above_hull_meV_per_atom": 47, "magnetic_order": "none"}, "notes_on_the_results": {"notes": ["The numbers that follow are only as calculated, and are too unsure to count as results. The response to a field didn't converge with the k-points of our usual mesh, and no finer one was run.", "Electronic permittivity ε∞, with the ions held: principal values of 13.82, 14.58 and 16.44, with a mean of 14.95. Well below the gap and above the vibrations, the mean gives a refractive index of 3.866, and the birefringence is 0.337.", "Born charges in e, as means over directions, with their range over an element's sites: Pd −1.37, Si +0.92 to +2.20, P −2.03 to −1.03.", "The crystal has no gap in r²SCAN, and a separate run found one of 0.28 eV in HSE06.", "Where the gap without exact exchange is narrow or closed, as it is here, HSE06's electronic permittivity can be far off.", "The remaining notes are on the crystal's structure and ground state.", "The ground state's bands, in r²SCAN, touch or overlap only slightly, and that functional can close a real gap."]}, "run_times": {"this_property": ["HSE06 single point (9 atoms, 60 k-points): 32 s on 16 vCPUs (Intel Xeon).", "HSE06 DFPT permittivity and Born charges with their ground state (9 atoms, 60 k-points): 7.0 min on 16 vCPUs (AMD EPYC).", "Together these used 2.0 vCPU-hours."]}}